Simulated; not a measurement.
{"formula": "CuP4S3Br", "space_group": "Cmce", "property": "effective masses", "method": {"name": "r²SCAN+rVV10 without spin–orbit coupling or phonons, as the bare bands' conductivity masses, averaged over each edge's carriers at 300 K", "program": "The DFT code and BoltzTraP2 26.3.1", "known_error": "We have no test on bands as narrow as its holes', whose masses depend strongly on the functional, and whose real carriers often hop as small polarons, while in our tests the electrons' masses of 12 semiconductors were 8% off HSE06's."}, "notes": ["A carrier's mass is the harmonic mean over directions.", "The distance to the next band is the least at one k-point, among the states within 0.1 eV of the edge.", "Coordinates of k are in the reciprocal axes of the conventional cell.", "The remaining notes are on the crystal's structure and ground state.", "r²SCAN binds monovalent Cu in halides too weakly against divalent Cu and the metal, by 0.3 to 0.5 eV for each Cu atom in our tests against measurement. So it makes the real CuCl, CuBr and CuI unstable, and halides with less Cu too stable.", "r²SCAN+rVV10 puts Cu's and Ag's filled d levels too high, so such a compound's gap is typically 0.6 to 1.1 eV too narrow, and can close."], "structure": {"cell": {"a": 7.532, "b": 21.944, "c": 10.105}, "sites": [["Cu", "8d", 0.1894, 0, 0], ["P", "8f", 0, 0.1202, 0.28], ["P", "8f", 0, 0.2172, 0.5328], ["P", "16g", 0.1476, 0.082, 0.4573], ["S", "8f", 0, 0.2138, 0.3234], ["S", "16g", 0.2149, 0.1577, 0.5717], ["Br", "8f", 0, 0.0298, 0.8131]], "relaxed_in": "r²SCAN+rVV10", "starting_structure": "a calculated one from the Materials Project"}, "values": {"electron_mass_mₑ": 1.6, "electron_masses_by_direction_mₑ": {"along c": 1.2, "along a": 1.4, "along b": 3.5}, "electron_density_of_states_mass_mₑ": 1.5, "effective_density_of_conduction_states_at_300_K_per_cm3": 4.7e+19, "conduction_bottom_at": "zone-boundary point k = (0, 1, 0)", "distance_to_the_next_conduction_band_eV": 0.3, "hole_mass_mₑ": 3.3, "hole_masses_by_direction_mₑ": {"along a": 2.0, "along b": 4.3, "along c": 6.0}, "hole_density_of_states_mass_mₑ": 3.5, "effective_density_of_valence_states_at_300_K_per_cm3": 1.7e+20, "valence_top_at": "Γ", "distance_to_the_next_valence_band_eV": 0.0}, "ground_state": {"method": "r²SCAN+rVV10", "program": "dft", "energy_above_hull_meV_per_atom": 2, "magnetic_order": "none"}, "run_times": {"this_property": ["r²SCAN+rVV10 single point with band energies, 5 runs (36 atoms, 3×3×3 k-mesh): from 18 s (bands at 22 k-points) to 99 s (bands at 320 k-points) on 16 vCPUs (AMD EPYC), summing to 5.1 min.", "BoltzTraP2, band interpolation and Boltzmann transport (36 atoms, 9 bands, 286 irreducible k-points): 5 s on 4 vCPUs (AMD EPYC).", "Together these used 82 vCPU-minutes."]}}